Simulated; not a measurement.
{"material": "amorphous SiO₂/largely crystalline HfO₂ with an oxide layer of 75% Al and 25% Po", "family": "dipole layers between amorphous silica and largely crystalline hafnia", "design": {"dopant": "Po", "codopant": "Al", "share": 75}, "added_cations_1e14_per_cm2": {"Al": 5.44, "Po": 1.81}, "method": "Learned potentials made this structure. NEP89 quenched the two films, and PET-MAD relaxed them, and then, with every mass set to 25 u, melted the middle of the stack at 5000 K, held it at 3200 K for 4.5 ps, cooled it to 1400 K in 9 ps and then to 100 K, and relaxed it. r²SCAN at 500 eV (PAW, Γ point, dipole correction) then relaxed it for up to 12 steps, towards 0.12 eV/Å. Atoms tagged 0 stayed where the potentials put them, and those tagged 2 moved as one body. The undoped stacks' and crystalline oxides' values were calculated beforehand in the DFT code, with the same PAW files. A threshold shift is the vacuum step of a blank, which is the same stack with a layer of HfO₂, less this stack's.", "check_against_measurements": "This method missed its check: for six elements, differences between mean shifts were 0.32 V off, where 0.25 was allowed and predicting no change gives 0.44. That supports a large change's direction, and not its size. The other quantities are unchecked. Measured with Al alone, in other stacks: +40 mV for each 10¹⁴/cm² (Suarez-Segovia et al., IEEE Electron Device Letters), and +0.12 V for 0.56 nm of its oxide (Zheng et al., IEEE Transactions on Electron Devices, 2022). No measured shift was compared for Po.", "limits": "There is no silicon channel, gate metal or fixed charge, and the layer was put at the interface by hand. The potentials have no explicit long-range electrostatics. PET-MAD's energies favour large dipoles more than r²SCAN's do, so it probably exaggerates differences between layers. The slab's free faces can set its gap. The melt's height is fixed by an assumed volume for each oxide, which the added thickness mostly repeats.", "note": "This is one small glass. Its step scatters from glass to glass by 0.6 to 1.2 V, depending on the layer, so only the mean of many is a prediction. A state's shares are as the DFT code divides it among the atoms, and another division would give other shares.", "zero_of_the_shifts": "The blank only adds HfO₂ to HfO₂, which should shift nothing, yet its vacuum step lies 0.26 ± 0.05 V from that of the stack with no layer, for an unknown cause. So the zero of these shifts is unsure by about that much, and those from the blank were mostly more negative than the measured ones.", "threshold_shift_of_all_cells_V": {"mean": -0.368, "standard_error": 0.079, "cells": 126, "mean_from_the_stack_with_no_layer": -0.106}, "r2SCAN": {"vacuum_step_hafnia_less_silica_eV": -0.528, "slab_gap_eV": 2.822, "highest_filled_state_shares": {"Si": 0.0, "O": 0.94, "Hf": 0.06, "Al": 0.0, "Po": 0.0}, "lowest_empty_state_shares": {"Si": 0.06, "O": 0.47, "Hf": 0.01, "Al": 0.0, "Po": 0.46}, "threshold_shift_V": -0.952, "largest_force_left_eV_per_angstrom": 0.103, "dopants": {"Al": {"effective_coordination_number": 4.01, "oxygen_bond_angstrom": 1.772, "share_of_its_oxygens_on_Si": 0.41, "share_of_its_oxygens_on_Hf": 0.64}, "Po": {"effective_coordination_number": 3.79, "oxygen_bond_angstrom": 2.081, "share_of_its_oxygens_on_Si": 0.25, "share_of_its_oxygens_on_Hf": 0.75}}, "Si_O_Si_bridges": 39, "oxygens_on_one_Si": 18, "O_O_bonds": 0}, "structure_from_the_learned_potentials": {"cell_angstrom": [10.5, 10.5, 29.0], "elements": "Si O Si O O O O O O Si O O Si O O O Si O O O Si O O O Si O O O O O Si O Si Si Si Si Si Si O O O O O Si Si O O O Si O O Si O Si Si O O Si O Si O O O O Si O O O O O Si O O Hf O O O O O O O O Hf Hf O Hf O O Hf O O O O O O O O O Hf Hf Hf Hf Hf Hf Hf O Hf O O O O O Hf Hf Hf Hf O O O Hf O O O Hf O O O Hf O O O O O Hf Hf O O O O Hf O Hf O O Al O O Po O O O O Al O O O O Po O Al O Al Al Al O", "tags": "001010011000010001111111000001010000111000110110110101100110010001101110211221221112112121212112221212111221111211212211222211222212122112121221111111111111111111111", "positions_angstrom": [[4.132, 8.754, 6.036], [2.688, 8.373, 5.334], [8.468, 3.155, 16.34], [7.721, 10.191, 6.398], [0.058, 2.185, 12.767], [3.812, 10.216, 6.644], [1.936, 1.716, 6.155], [6.68, 2.358, 10.717], [9.453, 2.364, 15.409], [5.612, 3.394, 6.748], [0.353, 2.418, 8.244], [10.269, 0.332, 6.751], [8.254, 7.881, 8.572], [9.608, 2.863, 10.409], [8.756, 3.938, 8.007], [3.432, 5.638, 8.454], [9.342, 2.672, 8.838], [1.632, 1.884, 10.622], [3.272, 10.255, 17.407], [0.544, 0.076, 14.381], [3.207, 9.161, 11.179], [6.823, 9.964, 11.746], [7.716, 8.222, 16.23], [1.384, 6.228, 9.974], [0.407, 1.832, 6.706], [3.043, 1.366, 8.424], [9.001, 9.326, 8.554], [4.945, 4.82, 6.325], [0.233, 7.231, 5.656], [9.535, 8.405, 13.114], [9.237, 6.753, 6.094], [3.246, 8.092, 9.949], [8.638, 3.799, 6.38], [2.546, 6.866, 9.079], [3.883, 5.871, 6.9], [1.753, 7.31, 6.182], [1.638, 5.682, 11.487], [2.777, 3.252, 16.005], [4.197, 2.827, 10.386], [9.83, 2.774, 5.879], [2.514, 5.866, 6.004], [5.71, 3.415, 8.352], [0.661, 6.506, 12.46], [9.687, 6.759, 13.036], [7.04, 8.724, 6.178], [6.342, 4.931, 10.509], [3.533, 0.18, 10.642], [8.46, 1.379, 8.36], [5.712, 3.459, 9.97], [7.067, 2.365, 16.803], [4.424, 7.41, 6.924], [9.773, 9.518, 14.291], [5.634, 8.903, 5.374], [7.245, 6.198, 11.098], [0.459, 2.752, 11.358], [9.16, 6.843, 7.717], [8.917, 5.226, 5.667], [3.077, 1.624, 10.005], [7.797, 7.202, 9.956], [3.354, 1.25, 6.856], [6.888, 8.104, 7.7], [1.714, 2.158, 15.405], [7.098, 3.296, 6.083], [4.581, 2.198, 6.344], [8.854, 0.055, 7.51], [4.934, 8.066, 16.731], [6.101, 7.094, 11.972], [1.863, 7.658, 7.801], [1.141, 4.179, 11.542], [2.117, 8.952, 12.341], [6.057, 8.725, 12.495], [8.114, 7.74, 5.432], [9.004, 1.425, 23.611], [6.671, 1.045, 18.302], [7.833, 4.936, 20.012], [6.195, 1.423, 23.662], [9.005, 4.928, 23.609], [7.988, 8.314, 19.921], [1.265, 3.174, 21.85], [3.76, 8.424, 23.612], [6.227, 8.828, 14.05], [10.423, 4.832, 19.874], [1.611, 9.897, 16.117], [10.299, 10.172, 23.238], [6.65, 2.138, 13.786], [9.33, 7.006, 16.278], [3.755, 1.43, 23.607], [5.632, 9.762, 19.035], [7.632, 1.425, 22.138], [8.099, 6.526, 17.935], [3.796, 6.673, 21.653], [4.26, 2.762, 15.527], [9.011, 8.426, 23.612], [8.201, 10.124, 18.141], [4.868, 4.569, 19.361], [3.752, 4.928, 23.613], [6.194, 4.923, 23.663], [3.79, 3.181, 21.652], [6.827, 8.382, 18.113], [5.049, 6.674, 23.238], [3.592, 6.516, 16.083], [2.384, 4.926, 22.136], [3.41, 3.119, 19.413], [9.431, 6.496, 19.597], [3.824, 6.432, 19.578], [6.515, 3.175, 21.849], [10.302, 6.674, 23.234], [0.09, 6.909, 17.814], [3.512, 10.025, 14.822], [10.364, 1.322, 19.58], [0.834, 9.585, 17.968], [9.041, 3.173, 21.655], [5.888, 3.759, 15.022], [9.492, 3.09, 19.629], [7.632, 4.925, 22.138], [3.736, 10.357, 19.407], [9.044, 10.173, 21.654], [0.945, 4.925, 23.66], [5.197, 5.271, 16.383], [9.671, 9.977, 19.514], [0.945, 1.423, 23.666], [6.201, 8.426, 23.664], [6.518, 10.174, 21.846], [5.044, 3.175, 23.236], [4.863, 1.686, 18.976], [7.743, 4.453, 15.665], [6.52, 6.676, 21.852], [5.052, 10.173, 23.236], [1.268, 10.175, 21.85], [3.795, 10.171, 21.655], [0.144, 8.191, 19.958], [9.045, 6.676, 21.652], [5.435, 4.723, 13.408], [2.387, 8.426, 22.138], [2.381, 1.425, 22.139], [2.561, 1.366, 20.053], [2.581, 4.939, 20.068], [1.271, 6.676, 21.844], [2.715, 6.851, 17.951], [10.295, 3.173, 23.238], [7.716, 1.749, 19.867], [7.636, 8.425, 22.139], [0.951, 8.423, 23.661], [5.749, 6.783, 18.915], [4.553, 6.05, 12.814], [3.963, 7.095, 14.072], [9.126, 3.605, 17.744], [5.784, 1.291, 12.255], [8.503, 6.036, 12.105], [2.154, 8.096, 15.468], [10.202, 8.744, 15.677], [3.212, 5.815, 11.772], [7.173, 9.604, 15.28], [8.459, 10.389, 14.471], [2.826, 8.443, 19.87], [6.116, 10.415, 16.428], [2.581, 4.824, 15.592], [6.587, 4.957, 18.254], [2.679, 3.179, 17.633], [4.52, 9.702, 16.247], [4.485, 8.949, 12.196], [0.28, 1.894, 14.437], [3.016, 8.6, 13.865], [1.367, 7.973, 18.622], [9.596, 6.179, 14.523]]}, "structure_after_r2SCAN": {"cell_angstrom": [10.5, 10.5, 29.0], "elements": "Si O Si O O O O O O Si O O Si O O O Si O O O Si O O O Si O O O O O Si O Si Si Si Si Si Si O O O O O Si Si O O O Si O O Si O Si Si O O Si O Si O O O O Si O O O O O Si O O Hf O O O O O O O O Hf Hf O Hf O O Hf O O O O O O O O O Hf Hf Hf Hf Hf Hf Hf O Hf O O O O O Hf Hf Hf Hf O O O Hf O O O Hf O O O Hf O O O O O Hf Hf O O O O Hf O Hf O O Al O O Po O O O O Al O O O O Po O Al O Al Al Al O", "tags": "001010011000010001111111000001010000111000110110110101100110010001101110211221221112112121212112221212111221111211212211222211222212122112121221111111111111111111111", "positions_angstrom": [[4.132, 8.754, 6.036], [2.688, 8.373, 5.334], [8.343, 2.734, 16.286], [7.721, 10.191, 6.398], [0.07, 2.068, 12.755], [3.812, 10.216, 6.644], [1.936, 1.716, 6.155], [6.651, 2.21, 10.662], [9.363, 1.959, 15.372], [5.612, 3.394, 6.748], [0.353, 2.418, 8.244], [10.269, 0.332, 6.751], [8.254, 7.881, 8.572], [9.581, 2.796, 10.416], [8.756, 3.938, 8.007], [3.432, 5.638, 8.454], [9.342, 2.672, 8.838], [1.587, 1.732, 10.604], [3.1, 9.794, 17.365], [0.401, -0.27, 14.324], [3.211, 9.076, 11.157], [6.848, 9.785, 11.74], [7.57, 7.807, 16.168], [1.358, 6.246, 9.961], [0.407, 1.832, 6.706], [3.043, 1.366, 8.424], [9.001, 9.326, 8.554], [4.945, 4.82, 6.325], [0.233, 7.231, 5.656], [9.435, 8.121, 13.014], [9.237, 6.753, 6.094], [3.299, 8.066, 9.892], [8.638, 3.799, 6.38], [2.546, 6.866, 9.079], [3.883, 5.871, 6.9], [1.753, 7.31, 6.182], [1.649, 5.566, 11.414], [2.745, 2.867, 15.859], [4.179, 2.736, 10.396], [9.83, 2.774, 5.879], [2.514, 5.866, 6.004], [5.71, 3.415, 8.352], [0.694, 6.298, 12.486], [9.665, 6.49, 12.947], [7.04, 8.724, 6.178], [6.344, 4.81, 10.461], [3.524, 0.111, 10.649], [8.46, 1.379, 8.36], [5.695, 3.347, 9.964], [6.929, 1.973, 16.746], [4.424, 7.41, 6.924], [9.635, 9.173, 14.252], [5.634, 8.903, 5.374], [7.251, 6.07, 11.01], [0.444, 2.641, 11.34], [9.16, 6.843, 7.717], [8.917, 5.226, 5.667], [3.053, 1.55, 10.012], [7.769, 7.165, 9.93], [3.354, 1.25, 6.856], [6.888, 8.104, 7.7], [1.648, 1.788, 15.316], [7.098, 3.296, 6.083], [4.581, 2.198, 6.344], [8.854, 0.055, 7.51], [4.797, 7.674, 16.634], [6.104, 6.916, 11.915], [1.863, 7.658, 7.801], [1.172, 4.056, 11.4], [2.106, 8.763, 12.273], [6.047, 8.537, 12.444], [8.114, 7.74, 5.432], [8.792, 0.909, 23.52], [6.509, 0.595, 18.221], [7.637, 4.431, 19.908], [5.983, 0.907, 23.57], [8.793, 4.411, 23.518], [7.796, 7.812, 19.837], [1.053, 2.658, 21.759], [3.548, 7.908, 23.521], [6.144, 8.522, 14.002], [10.244, 4.344, 19.823], [1.455, 9.488, 16.069], [10.087, 9.656, 23.147], [6.698, 1.91, 13.675], [9.15, 6.556, 16.187], [3.543, 0.914, 23.516], [5.468, 9.287, 18.949], [7.421, 0.908, 22.047], [7.912, 6.05, 17.836], [3.584, 6.157, 21.561], [4.206, 2.416, 15.275], [8.799, 7.91, 23.521], [8.027, 9.652, 18.074], [4.726, 4.079, 19.301], [3.54, 4.411, 23.522], [5.982, 4.407, 23.572], [3.578, 2.665, 21.561], [6.648, 7.899, 18.051], [4.837, 6.158, 23.147], [3.474, 6.149, 15.97], [2.172, 4.409, 22.045], [3.271, 2.622, 19.33], [9.248, 5.986, 19.512], [3.636, 5.918, 19.496], [6.303, 2.658, 21.758], [10.09, 6.158, 23.143], [-0.081, 6.424, 17.705], [3.377, 9.687, 14.788], [10.183, 0.818, 19.504], [0.667, 9.097, 17.888], [8.829, 2.657, 21.564], [5.818, 3.487, 14.886], [9.323, 2.592, 19.572], [7.42, 4.408, 22.047], [3.576, 9.856, 19.363], [8.832, 9.657, 21.563], [0.734, 4.409, 23.568], [5.111, 4.904, 16.262], [9.485, 9.474, 19.451], [0.733, 0.907, 23.574], [5.99, 7.91, 23.573], [6.307, 9.657, 21.755], [4.833, 2.658, 23.145], [4.713, 1.188, 18.931], [7.684, 4.075, 15.617], [6.308, 6.16, 21.76], [4.84, 9.656, 23.145], [1.056, 9.659, 21.759], [3.583, 9.655, 21.564], [-0.042, 7.679, 19.866], [8.833, 6.16, 21.561], [5.385, 4.451, 13.258], [2.176, 7.909, 22.047], [2.169, 0.909, 22.048], [2.384, 0.872, 19.947], [2.397, 4.43, 19.954], [1.059, 6.16, 21.753], [2.572, 6.394, 17.834], [10.083, 2.657, 23.147], [7.54, 1.282, 19.779], [7.425, 7.908, 22.048], [0.74, 7.907, 23.57], [5.547, 6.312, 18.819], [4.559, 5.827, 12.706], [3.893, 6.808, 13.97], [8.976, 3.159, 17.703], [5.817, 1.088, 12.173], [8.545, 5.801, 11.93], [2.036, 7.715, 15.364], [10.06, 8.32, 15.585], [3.238, 5.68, 11.619], [7.054, 9.232, 15.279], [8.324, 10.03, 14.468], [2.628, 7.935, 19.783], [5.952, 10.038, 16.37], [2.513, 4.44, 15.462], [6.415, 4.49, 18.174], [2.717, 2.754, 17.483], [4.365, 9.32, 16.202], [4.496, 8.827, 12.13], [0.202, 1.555, 14.385], [2.92, 8.293, 13.805], [1.192, 7.483, 18.531], [9.462, 5.84, 14.388]]}, "run_times": ["melt and quench of 2 cells with the learned potential PET-MAD, 64 runs (165 atoms): 3,810 to 7,407 s each on 4 vCPUs (AMD EPYC).", "r²SCAN relaxation, 127 runs (165 atoms): 298 to 1,766 s each on 16 vCPUs (AMD EPYC, Intel Xeon).", "HSE06 single point, 4 runs (165 atoms): 636 to 881 s each on 16 vCPUs (AMD EPYC, Intel Xeon)."]}